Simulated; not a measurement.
{"formula": "MgMnSnF6", "space_group": "P312", "property": "magnetic ordering temperature, exchange couplings and magnons", "method": {"name": "r²SCAN+U (U = 1.7 eV on Mn) fit to collinear orders' energies, with a classical Monte Carlo", "program": "The DFT code and UppASD 6.0.2", "known_error": "On oxides and fluorides with a U it was mostly too low, and came within a quarter of the measured ordering temperature for 7 of 9 in our first test but only 1 of 11 in a second, where it gave 0.1 to 2 times the measured one, and it was far too high for a ferromagnetic iodide."}, "notes": ["These values belong to the calculated collinear order, which may well not be the real one, and another order would have others.", "The couplings are from the energies of collinear orders, with the relaxed crystal held. 16 runs were made, in cells of up to 36 atoms. The k-meshes have 18 to 48 points.", "The model leaves out anisotropy, which can hold a collinear order against a small gain.", "The Curie–Weiss temperature is much rougher than an ordering temperature, and can have the wrong sign where couplings compete.", "A coupling's neighbours are the number of such pairs that an atom of its first site has, on average.", "With the same couplings, quantum spins S would have mean-field and Curie–Weiss temperatures (S + 1)/S times as large as these classical ones.", "With a U the couplings and magnons may still be too strong. Classical spins order too low, which can hide that in the temperature.", "The values leave out spin–orbit coupling.", "The remaining notes are on the crystal's structure and ground state.", "In our tests on five chlorides and bromides, the gap in r²SCAN with a U was up to 1.5 eV too narrow. We have tested no fluoride, whose gap may be several eV too narrow.", "r²SCAN+U can choose the wrong magnetic order, or give one to a crystal that really has none."], "caution": "Some of these results are doubtful; see the notes after them.", "values": {"curie_temperature_K": null, "mean_field_temperature_K": null, "curie_weiss_temperature_K": -0.62, "model_keeps_the_order": false, "magnon_bandwidth_meV": null, "mean_spins_with_what_they_induce_μB": {"Mn": 5.0}, "chief_couplings": [{"pair": "Mn–Mn", "distance_Å": 5.03, "neighbours": 2, "J_meV": -0.11}, {"pair": "Mn–Mn", "distance_Å": 5.43, "neighbours": 6, "J_meV": 0.02}, {"pair": "Mn–Mn", "distance_Å": 7.4, "neighbours": 12, "J_meV": -0.01}]}, "structure": {"cell": {"a": 5.43, "c": 5.032}, "sites": [["Mg", "1a", 0, 0, 0], ["Mn", "1c", "1/3", "2/3", 0], ["Sn", "1f", "2/3", "1/3", 0.5], ["F", "6l", 0.0189, 0.3161, 0.7831]], "relaxed_in": "r²SCAN+U (U = 1.7 eV on Mn)", "starting_structure": "a calculated one from the Alexandria database"}, "ground_state": {"method": "r²SCAN+U", "program": "dft", "energy_above_hull_meV_per_atom": 69, "magnetic_order": "ferromagnetic", "kind_of_order_is_decided_in_this_method": false}, "notes_on_the_results": {"notes": ["They are fitted to E = −Σ J e·e over pairs of unit vectors, so a positive J favours parallel spins. There are 5 couplings, out to 9.4 Å, which take in those of longer bonds. Of the couplings, 1 is too small to tell from none, and taken as none. The fit misses the energies by 0.00 meV per spin, where those energies span 0.33 meV per spin. One of the orders lies 0.29 meV per spin below the calculated order.", "All of one atom's couplings add up to: Mn −0.16 meV.", "Cooled in UppASD, the model ends in another collinear order, 0.29 meV per spin below this order. In that state the Mn–Mn pairs at 5.03 Å that are parallel in this order have a mean cosine of −1.00, and the Mn–Mn pairs at 7.40 Å that are parallel in this order have a mean cosine of −1.00.", "In a classical Monte Carlo (UppASD) the cooled state orders at 1.2 K, against 1.6 K in mean field. Since that state isn't the collinear order that was calculated, neither of its temperatures is given as a value.", "The remaining notes are on the crystal's structure and ground state.", "The magnetic order is undecided, since the lowest states are too close to rank with confidence.", "The gap depends on the order: in r²SCAN+U and on the same k-points, another state, with opposed spins and no net moment, has a gap that is 0.28 eV wider."]}, "run_times": {"this_property": ["r²SCAN+U single point, 6 runs (18 atoms, spin-polarised): from 14 s (48 k-points) to 21 s (36 k-points) on 4 vCPUs (AMD EPYC), summing to 1.9 min.", "r²SCAN+U single point, 10 runs (36 atoms, spin-polarised): from 13 s to 21 s (both of those: 18 k-points) on 16 vCPUs (AMD EPYC), summing to 2.7 min.", "UppASD, classical Heisenberg Monte Carlo temperature scan with the model's ground state (1 spin and 10 couplings per cell, supercells of some thousands of spins): 30 s on 16 vCPUs (AMD EPYC).", "Together these used 59 vCPU-minutes."]}}